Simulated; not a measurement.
{"material": "P6₃/mmc NbSe₂(0001) on Fd-3m Bi₂Ir₂O₇(111)", "family": "joints between two conductors", "design": {"substrate": "Bi2Ir2O7", "film": "NbSe2", "fit": 1}, "method": "One abrupt interface between two stoichiometric slabs in vacuum, at 0 K, with the film strained to the substrate. Indices are on the axes of each space group's standard setting. Each crystal was relaxed beforehand in r²SCAN+rVV10 in VASP. The learned potential PET-MAD ranked its faces and endings, and with D3 chose the arrangement, and but for magnetic metals and some other magnets set the film's thinning and inner displacements and each slab's far face, which DFT holds as they are. r²SCAN+rVV10 in our DFT code (PAW, 480 eV, dipole correction) relaxed up to 6 Å on each side of the interface, and the same atoms of each slab alone, for up to three pairs of endings. The values are those of the pair with the highest work of separation less the cost of its two cuts, which is the potential's less what the bare slabs gain in DFT.", "check_against_measurements": {"summary": "The works were compared with published values for 30 pairs. The 6 pairs of solid elements, whose values rest on estimated surface energies, were 0.27 J/m² off (root mean square), but the 24 of a metal on a carbide, nitride or boride, mostly measured as liquid drops and then raised by 28% (the median by which the solid metals' calculated surface energies exceed their liquids' measured surface tensions), were 1.3 J/m² too high on average, and their differences hardly beat predicting none (1.15 against 1.26 J/m²). The work functions of 41 faces, nearly all of elements, were 0.31 eV off, and 0.11 eV too low on average. Works between other compounds, and the distance, are unchecked. About a fifth of the library was added after this comparison: most of its magnets, ordered alloys and semimetals, every crystal of over 24 atoms, and those with Pr, Nd or a noble gas.", "properties": {"work of separation": {"bar": "missed, with an error in a change of 1.18 J/m², against a bar of 0.45 and 1.44 for predicting no change", "least_change_taken_as_resolved": "1.45 J/m²"}, "contact potential": {"bar": "missed, with an error in a change of 0.41 eV, against a bar of 0.30 and 0.82 for predicting no change", "least_change_taken_as_resolved": "0.45 eV"}}}, "warnings": ["Nothing tests how far the two crystals would react in time, or whether this interface could be grown. Other faces, endings or oxygen contents can give very different values."], "substrate": {"formula": "Bi2Ir2O7", "space_group": "Fd-3m", "lattice_lengths_A": [10.308, 10.308, 10.308], "face": "(111)", "cells_in_the_ending": 1, "outer_planes_before_relaxing": "O₃, BiIr₃ at 0.5 Å, O₃ at 1.0 Å, O₄ at 2.5 Å", "on_the_relaxed_bare_face": "each element's outermost atom lies at a depth of 0.0 Å for O, 0.2 Å for Bi and 0.5 Å for Ir", "bare_work_function_eV": 3.88}, "film": {"formula": "NbSe2", "space_group": "P6_3/mmc", "lattice_lengths_A": [3.467, 3.467, 12.687], "face": "(0001)", "cells_in_the_ending": 1, "outer_planes_before_relaxing": "Se, Nb at 1.7 Å", "on_the_relaxed_bare_face": "each element's outermost atom lies at a depth of 0.0 Å for Se and 1.7 Å for Nb", "note": "The lattice lengths are the unstrained crystal's, and the bare levels the strained film's.", "bare_work_function_eV": 5.81}, "fit": "13 cells of NbSe₂(0001) on 3 of Bi₂Ir₂O₇(111), with [2-750] along [1-21], in 138.0 Å² and 210 atoms; the film is strained by +1.0% and +1.0% in the plane and −0.7% along its normal", "values": {"work_of_separation_J_per_m2": 0.86, "shortest_distance_across_A": 2.58, "contact_potential_eV": 1.93}, "standard_errors": {}, "definitions": {"work_of_separation_J_per_m2": "The energy to part the interface into two relaxed slabs, with the film still strained.", "shortest_distance_across_A": "The shortest distance between an atom of the substrate and one of the film.", "contact_potential_eV": "The film's work function less the substrate's, on the bare faces that join."}, "search": ["the learned potential PET-MAD, with D3's dispersion, relaxed 32 placings of 2 pairs of endings, and has a work of separation of 0.88 J/m² for this one", "Bi₂Ir₂O₇ ends, before relaxing and in one cell of its face, in O₃, BiIr₃ at 0.5 Å, O₃ at 1.0 Å, O₄ at 2.5 Å", "NbSe₂ ends, before relaxing and in one cell of its face, in Se, Nb at 1.7 Å"], "other_endings": ["in the same DFT with Bi₂Ir₂O₇ ending in O₄, Bi₃Ir at 1.0 Å, O₄ at 1.9 Å, which ranks 0.45 J/m² behind: contact potential +0.03 eV and work of separation 0.41 J/m², with a bare work function of 5.78 eV for Bi₂Ir₂O₇ and Se–O nearest across (its joined cell's furthest atom, of Bi, moved 0.36 Å)"], "bonding": "shortest distance across 2.58 Å (Se–Ir, the film's atom first); contacts within 1.17 times their covalent radii and 0.7 Å of both atoms' shortest: Se–Ir 4.3 per nm² at 2.58–3.00 Å, Se–Bi 2.2 per nm² at 2.82–3.01 Å", "structure": {"cell_A": [[0.0, 12.624, 0.0], [-10.933, -6.312, 0.0], [0.0, 0.0, 35.84]], "symbols": "O O O O Bi Bi Bi Ir O O O O O O O Bi Ir Ir Ir O O O O O O O Bi Bi Bi Ir O O O O O O O Bi Ir Ir Ir O O O O O O O Bi Bi Bi Ir O O O O O O O Bi Ir Ir Ir O O O O O O O Bi Bi Bi Ir O O O O O O O Bi Ir Ir Ir O O O O O O O Bi Bi Bi Ir O O O O O O O Bi Ir Ir Ir O O O O O O O Bi Bi Bi Ir O O O O O O O Bi Ir Ir Ir O O O Se Nb Se Se Nb Se Se Nb Se Se Nb Se Se Nb Se Se Nb Se Se Nb Se Se Nb Se Se Nb Se Se Nb Se Se Nb Se Se Nb Se Se Nb Se Se Nb Se Se Nb Se Se Nb Se Se Nb Se Se Nb Se Se Nb Se Se Nb Se Se Nb Se Se Nb Se Se Nb Se Se Nb Se Se Nb Se Se Nb Se", "substrate_atoms": 132, "positions_from_the_learned_potential_A": [[-2.19, 1.21, 6.94], [-3.61, 3.81, 6.94], [-5.14, 1.28, 6.94], [-7.29, 4.21, 6.96], [-9.18, 5.05, 7.78], [-5.62, 5.42, 7.78], [-7.07, 2.15, 7.78], [-3.64, 2.1, 7.85], [-7.3, 0.0, 8.57], [-5.15, 2.94, 8.9], [-3.61, 0.38, 8.9], [-2.17, 3.0, 8.9], [-7.29, 2.48, 10.33], [-8.79, 5.07, 10.33], [-5.8, 5.08, 10.33], [-7.29, 0.0, 10.75], [-5.47, 3.16, 10.84], [-9.11, 3.16, 10.84], [-3.64, -0.0, 10.84], [-3.64, 3.83, 11.32], [-2.15, 1.24, 11.33], [-5.14, 1.24, 11.33], [-5.78, 3.34, 12.8], [-7.31, 5.95, 12.8], [-8.78, 3.34, 12.8], [-7.25, 0.01, 13.12], [-1.8, 1.06, 13.9], [-5.41, 1.06, 13.76], [-3.61, 4.17, 13.78], [-7.28, 4.22, 13.8], [-3.61, 2.11, 14.81], [-8.81, 5.11, 14.78], [-7.28, 2.43, 14.74], [-5.74, 5.11, 14.7], [-3.68, 4.53, 16.32], [-1.41, 0.87, 16.38], [-5.74, 0.92, 16.32], [-3.71, 2.13, 16.94], [-9.06, 5.14, 16.76], [-5.54, 5.23, 16.59], [-7.36, 2.06, 16.63], [-7.3, 5.83, 17.03], [-5.86, 3.32, 16.89], [-8.86, 3.21, 16.92], [-5.83, 7.53, 6.94], [-7.26, -2.5, 6.94], [-8.79, -5.03, 6.94], [-0.0, 4.21, 6.96], [-1.89, 5.05, 7.78], [-9.27, -0.89, 7.78], [-10.71, -4.16, 7.78], [-7.29, -4.21, 7.85], [-0.01, 0.0, 8.57], [-8.8, -3.38, 8.9], [-7.26, 6.69, 8.9], [-5.82, -3.31, 8.9], [-10.93, -3.83, 10.33], [-1.5, 5.07, 10.33], [-9.44, -1.24, 10.33], [-0.0, 0.0, 10.75], [-9.11, -3.15, 10.84], [-1.82, 3.16, 10.84], [-7.29, 6.31, 10.84], [-7.29, -2.48, 11.32], [-5.79, 7.55, 11.33], [-8.79, -5.07, 11.33], [-9.44, -2.97, 12.8], [-0.03, 5.93, 12.8], [-1.5, 3.34, 12.82], [-10.91, -6.29, 13.11], [-5.47, 7.42, 13.82], [-9.08, 7.35, 13.88], [-7.27, -2.12, 13.81], [-10.93, -2.11, 13.83], [-7.29, -4.17, 14.85], [-1.52, 5.09, 14.83], [-0.01, 2.45, 14.84], [-9.38, -1.23, 14.71], [-7.28, -1.7, 16.32], [-5.2, 7.21, 16.34], [-9.41, 7.12, 16.33], [-7.22, -4.09, 16.99], [-1.85, 5.26, 16.75], [-9.18, -1.06, 16.6], [-10.83, -4.19, 16.79], [-0.03, 5.98, 16.99], [-9.36, -2.94, 17.05], [-1.4, 3.39, 17.13], [-9.48, 1.21, 6.94], [-10.9, 3.81, 6.94], [-1.5, 7.6, 6.94], [-3.65, -2.1, 6.96], [-5.54, -1.26, 7.78], [-1.98, -0.89, 7.78], [-3.43, 8.46, 7.78], [-10.93, 2.1, 7.85], [-3.65, 6.31, 8.57], [-1.51, 9.25, 8.9], [-10.9, 0.38, 8.9], [-9.46, 3.0, 8.9], [-3.64, 8.79, 10.33], [-5.14, -1.24, 10.33], [-2.15, -1.24, 10.33], [-3.65, 6.32, 10.75], [-1.82, 9.47, 10.84], [-5.46, 9.47, 10.84], [-0.0, 6.31, 10.84], [-10.93, 3.83, 11.32], [-9.43, 1.24, 11.33], [-1.5, 7.55, 11.33], [-2.13, 9.66, 12.81], [-3.65, -0.38, 12.81], [-5.13, 9.65, 12.81], [-3.69, 6.3, 13.1], [-9.13, 1.08, 13.74], [-1.83, 7.36, 13.79], [-0.02, 10.52, 13.78], [-3.63, 10.52, 13.83], [-0.03, 8.41, 14.65], [-5.19, -1.24, 14.78], [-3.64, 8.75, 14.8], [-2.09, 11.41, 14.8], [-10.92, 4.53, 16.36], [-8.87, 0.85, 16.17], [-2.19, 7.2, 16.37], [-0.06, 8.38, 16.83], [-5.4, -0.98, 16.72], [-1.79, 11.57, 16.75], [-3.68, 8.5, 16.77], [-3.58, -0.28, 16.89], [-2.14, 9.67, 17.04], [-5.19, -2.9, 17.01], [-8.71, -1.0, 28.9], [-10.11, 0.46, 27.25], [-8.71, -1.0, 25.61], [-10.61, -1.43, 22.8], [-9.98, 0.48, 21.1], [-10.56, -1.46, 19.56], [-0.3, 2.88, 28.9], [-1.7, 4.34, 27.25], [-0.3, 2.89, 25.61], [-2.33, 2.34, 22.73], [-1.62, 4.33, 21.15], [-2.31, 2.37, 19.59], [-7.87, -4.4, 28.9], [-9.27, -2.94, 27.25], [-7.87, -4.4, 25.61], [-9.91, -4.9, 22.72], [-9.28, -2.95, 21.16], [-10.05, -4.73, 19.32], [-2.83, 0.45, 28.9], [-4.23, 1.91, 27.25], [-2.83, 0.46, 25.61], [-4.79, -0.17, 22.61], [-4.31, 1.81, 21.07], [-4.97, -0.23, 19.28], [-10.4, 5.8, 28.9], [-0.86, 0.94, 27.25], [-10.39, 5.8, 25.61], [-1.53, 11.55, 22.6], [-0.91, 0.89, 21.07], [-1.5, 11.65, 19.28], [-7.03, 4.82, 28.9], [-8.43, 6.28, 27.25], [-7.03, 4.83, 25.61], [-8.99, 4.44, 22.57], [-8.5, 6.44, 20.99], [-9.06, 4.61, 19.3], [-5.35, -1.97, 28.9], [-6.75, -0.52, 27.25], [-5.35, -1.97, 25.61], [-7.28, -2.46, 22.73], [-6.8, -0.49, 21.05], [-7.34, -2.5, 19.53], [-1.99, 9.68, 28.9], [-3.39, -1.49, 27.25], [-1.98, 9.68, 25.61], [-3.89, 9.15, 22.65], [-3.43, -1.62, 20.87], [-3.88, 8.9, 19.35], [-9.56, 2.4, 28.9], [-0.02, 10.17, 27.25], [-9.55, 2.4, 25.61], [-0.52, 8.27, 22.68], [-0.03, 10.28, 20.98], [-0.53, 8.22, 19.59], [-6.19, 1.43, 28.9], [-7.59, 2.88, 27.25], [-6.19, 1.43, 25.61], [-8.06, 1.08, 22.67], [-7.59, 2.97, 20.93], [-8.05, 1.06, 19.24], [-4.51, 7.25, 28.9], [-5.91, 8.71, 27.25], [-4.51, 7.26, 25.61], [-6.48, 6.73, 22.68], [-5.87, 8.66, 21.09], [-6.41, 6.77, 19.46], [-1.15, 6.28, 28.9], [-2.55, 7.74, 27.25], [-1.14, 6.28, 25.61], [-3.06, 5.74, 22.76], [-2.5, 7.61, 21.08], [-2.85, 5.68, 19.31], [-3.67, 3.85, 28.9], [-5.07, 5.31, 27.25], [-3.67, 3.86, 25.61], [-5.65, 3.39, 22.66], [-4.95, 5.35, 21.05], [-5.54, 3.42, 19.5]], "relaxed_positions_A": [[-2.19, 1.21, 6.94], [-3.61, 3.81, 6.94], [-5.14, 1.28, 6.94], [-7.29, 4.21, 6.96], [-9.18, 5.05, 7.78], [-5.62, 5.42, 7.78], [-7.07, 2.15, 7.78], [-3.64, 2.1, 7.85], [-7.3, 0.0, 8.57], [-5.15, 2.94, 8.9], [-3.61, 0.38, 8.9], [-2.17, 3.0, 8.9], [-7.29, 2.48, 10.33], [-8.79, 5.07, 10.33], [-5.8, 5.08, 10.33], [-7.29, 0.0, 10.75], [-5.47, 3.16, 10.84], [-9.11, 3.16, 10.84], [-3.64, -0.0, 10.84], [-3.64, 3.83, 11.32], [-2.15, 1.24, 11.33], [-5.14, 1.24, 11.33], [-5.76, 3.35, 12.8], [-7.31, 5.95, 12.81], [-8.78, 3.34, 12.8], [-7.25, -0.0, 13.11], [-1.8, 1.06, 13.85], [-5.4, 1.05, 13.76], [-3.61, 4.19, 13.8], [-7.28, 4.21, 13.78], [-3.6, 2.12, 14.78], [-8.8, 5.09, 14.76], [-7.27, 2.43, 14.67], [-5.74, 5.11, 14.68], [-3.66, 4.59, 16.23], [-1.45, 0.89, 16.35], [-5.73, 0.92, 16.24], [-3.62, 2.05, 16.94], [-9.06, 5.14, 16.72], [-5.53, 5.23, 16.58], [-7.31, 2.09, 16.55], [-7.29, 5.81, 17.03], [-5.84, 3.34, 16.86], [-8.77, 3.24, 16.99], [-5.83, 7.53, 6.94], [-7.26, -2.5, 6.94], [-8.79, -5.03, 6.94], [-0.0, 4.21, 6.96], [-1.89, 5.05, 7.78], [-9.27, -0.89, 7.78], [-10.71, -4.16, 7.78], [-7.29, -4.21, 7.85], [-0.01, 0.0, 8.57], [-8.8, -3.38, 8.9], [-7.26, 6.69, 8.9], [-5.82, -3.31, 8.9], [-10.93, -3.83, 10.33], [-1.5, 5.07, 10.33], [-9.44, -1.24, 10.33], [-0.0, 0.0, 10.75], [-9.11, -3.15, 10.84], [-1.82, 3.16, 10.84], [-7.29, 6.31, 10.84], [-7.29, -2.48, 11.32], [-5.79, 7.55, 11.33], [-8.79, -5.07, 11.33], [-9.42, -2.96, 12.8], [-0.02, 5.94, 12.8], [-1.49, 3.33, 12.82], [-10.9, -6.29, 13.1], [-5.47, 7.42, 13.83], [-9.07, 7.34, 13.9], [-7.26, -2.13, 13.8], [-10.92, -2.11, 13.8], [-7.29, -4.17, 14.84], [-1.5, 5.1, 14.77], [0.0, 2.46, 14.8], [-9.38, -1.23, 14.7], [-7.28, -1.71, 16.28], [-5.19, 7.21, 16.3], [-9.44, 7.11, 16.28], [-7.21, -4.06, 17.01], [-1.82, 5.26, 16.68], [-9.16, -1.05, 16.58], [-10.86, -4.17, 16.73], [-0.01, 5.95, 16.98], [-9.39, -2.93, 17.03], [-1.42, 3.4, 17.08], [-9.48, 1.21, 6.94], [-10.9, 3.81, 6.94], [-1.5, 7.6, 6.94], [-3.65, -2.1, 6.96], [-5.54, -1.26, 7.78], [-1.98, -0.89, 7.78], [-3.43, 8.46, 7.78], [-10.93, 2.1, 7.85], [-3.65, 6.31, 8.57], [-1.51, 9.25, 8.9], [-10.9, 0.38, 8.9], [-9.46, 3.0, 8.9], [-3.64, 8.79, 10.33], [-5.14, -1.24, 10.33], [-2.15, -1.24, 10.33], [-3.65, 6.32, 10.75], [-1.82, 9.47, 10.84], [-5.46, 9.47, 10.84], [-0.0, 6.31, 10.84], [-10.93, 3.83, 11.32], [-9.43, 1.24, 11.33], [-1.5, 7.55, 11.33], [-2.13, 9.66, 12.82], [-3.64, -0.37, 12.82], [-5.13, 9.65, 12.82], [-3.68, 6.32, 13.1], [-9.13, 1.07, 13.74], [-1.83, 7.39, 13.77], [-0.01, 10.52, 13.79], [-3.63, 10.52, 13.82], [-0.01, 8.4, 14.66], [-5.18, -1.23, 14.75], [-3.64, 8.74, 14.78], [-2.08, 11.4, 14.78], [-10.91, 4.53, 16.33], [-8.8, 0.84, 16.13], [-2.16, 7.21, 16.35], [-0.09, 8.39, 16.86], [-5.41, -0.99, 16.67], [-1.79, 11.57, 16.73], [-3.67, 8.5, 16.73], [-3.59, -0.27, 16.88], [-2.11, 9.65, 17.01], [-5.2, -2.92, 16.96], [-8.76, -1.03, 29.06], [-10.16, 0.43, 27.41], [-8.76, -1.02, 25.77], [-10.69, -1.5, 22.87], [-10.11, 0.41, 21.2], [-10.68, -1.52, 19.6], [-0.35, 2.86, 29.06], [-1.75, 4.32, 27.41], [-0.35, 2.86, 25.77], [-2.36, 2.31, 22.79], [-1.69, 4.32, 21.23], [-2.34, 2.37, 19.63], [-7.92, -4.42, 29.06], [-9.32, -2.97, 27.41], [-7.92, -4.42, 25.77], [-9.94, -4.93, 22.78], [-9.34, -2.98, 21.21], [-10.03, -4.79, 19.38], [-2.88, 0.43, 29.06], [-4.28, 1.89, 27.41], [-2.87, 0.43, 25.77], [-4.82, -0.16, 22.69], [-4.35, 1.82, 21.15], [-4.99, -0.19, 19.35], [-10.45, 5.77, 29.06], [-0.91, 0.92, 27.41], [-10.44, 5.78, 25.77], [-1.55, 11.56, 22.67], [-0.92, 0.87, 21.11], [-1.52, 11.64, 19.3], [-7.08, 4.8, 29.06], [-8.48, 6.26, 27.41], [-7.08, 4.8, 25.77], [-9.04, 4.36, 22.63], [-8.53, 6.38, 21.07], [-9.08, 4.51, 19.38], [-5.4, -2.0, 29.06], [-6.8, -0.54, 27.41], [-5.4, -1.99, 25.77], [-7.33, -2.49, 22.78], [-6.83, -0.51, 21.14], [-7.38, -2.49, 19.57], [-2.04, 9.66, 29.06], [-3.43, -1.51, 27.41], [-2.03, 9.66, 25.77], [-3.95, 9.16, 22.71], [-3.45, -1.59, 20.96], [-3.94, 8.95, 19.4], [-9.6, 2.37, 29.06], [-0.07, 10.14, 27.41], [-9.6, 2.38, 25.77], [-0.6, 8.25, 22.75], [-0.1, 10.23, 21.04], [-0.62, 8.15, 19.62], [-6.24, 1.4, 29.06], [-7.64, 2.86, 27.41], [-6.24, 1.41, 25.77], [-8.16, 0.99, 22.77], [-7.62, 2.86, 21.04], [-8.18, 0.92, 19.37], [-4.56, 7.23, 29.06], [-5.96, 8.69, 27.41], [-4.56, 7.23, 25.77], [-6.54, 6.72, 22.77], [-5.92, 8.64, 21.16], [-6.48, 6.74, 19.53], [-1.19, 6.26, 29.06], [-2.59, 7.72, 27.41], [-1.19, 6.26, 25.77], [-3.13, 5.73, 22.82], [-2.6, 7.62, 21.16], [-2.99, 5.68, 19.41], [-3.72, 3.83, 29.06], [-5.12, 5.29, 27.41], [-3.72, 3.83, 25.77], [-5.69, 3.36, 22.76], [-5.04, 5.33, 21.15], [-5.62, 3.38, 19.56]], "largest_force_eV_per_A": 0.05}, "run_times": ["structure search with the learned potential PET-MAD and D3 (210 atoms): 850 s on 16 vCPUs (AMD EPYC).", "r²SCAN+rVV10 relaxation of a slab in our DFT code, 5 runs (78 to 210 atoms): 96 to 1,371 s each on 16 vCPUs (AMD EPYC, Intel Xeon).", "r²SCAN+rVV10 single point of a slab in our DFT code, 2 runs (210 atoms): 525 to 778 s each on 60 vCPUs (Intel Xeon).", "r²SCAN+rVV10 single point of a slab in our DFT code, 3 runs (78 to 132 atoms): 121 to 271 s each on 16 vCPUs (AMD EPYC)."]}